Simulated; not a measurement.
{"formula": "Cr3Se4", "space_group": "C2/m", "property": "vacancy", "of": {"defect": "Se vacancy", "site": ["Se", "4i", 0.1243, 0, 0.4516], "charge": 0}, "method": {"name": "r²SCAN supercell, relaxed in a fixed cell", "program": "dft", "known_error": "In 25 pure metals the vacancy's energy was 0.3 eV from the measured one on average and up to 1.1 eV off; no alloy or metallic compound was checked, and of magnetic compounds only two oxides, whose O vacancies were 0.3 and 0.9 eV too high."}, "notes": ["It is in a ferromagnetic supercell of 56 atoms that repeats every 9.7 Å.", "In the compound the chemical potential of Se is at most its element's, and wherever it is lower, the vacancy costs less by as much.", "An element's sites are numbered in the order in which the structure lists them.", "The remaining notes are on the crystal's structure and ground state.", "Without a U, r²SCAN can turn an insulating sulfide or selenide with moments into a metal, as r²SCAN did GaV₄S₈ in our tests, though most such metals had no gap in HSE06 either.", "r²SCAN can give a metal moments that are too large, or that the real one lacks, and can choose the wrong order.", "r²SCAN's large moments on Cr made several metals' volumes over 5% too large in our tests."], "structure": {"cell": {"a": 13.379, "b": 3.669, "c": 6.414, "beta": 117.13}, "sites": [["Cr", "2a", 0, 0, 0], ["Cr", "4i", 0.2615, 0, 0.2797], ["Se", "4i", 0.1243, 0, 0.4516], ["Se", "4i", 0.3657, 0, 0.022]], "relaxed_in": "r²SCAN", "starting_structure": "a calculated one from the Materials Project"}, "values": {"formation_energy_with_its_atom_put_in_its_element_eV": 2.6, "the_same_with_no_atom_moved_eV": 2.74, "element_as": "trigonal Se (space group P3_121)", "change_of_net_moment_muB": 2.0}, "ground_state": {"method": "r²SCAN", "program": "dft", "energy_above_hull_meV_per_atom": 0, "magnetic_order": "ferromagnetic"}, "notes_on_the_results": {"notes": ["Of the sites that DFT relaxed, the cheapest is Se1.", "Relaxing moves the nearest atoms: 4 Cr by 0.07 Å outwards on average.", "A learned potential (PET-OMat) gave DFT its first guesses, and found no other low minimum by pushing the atoms around this vacancy. Also relaxed: Se2, 0.31 eV higher (its largest move is Cr's 0.16 Å). That comparison is only on the relaxation's coarser k-points."]}, "run_times": {"this_property": ["The learned potential PET-OMat, relaxations of a supercell with a vacancy (55 atoms, 2 defect positions): 26 s on 16 vCPUs (AMD EPYC).", "r²SCAN relaxation in a fixed cell, 3 runs (18 k-points, spin-polarised, 4 steps): from 1.8 min (55 atoms) to 1.9 min (56 atoms) on 16 vCPUs (AMD EPYC), summing to 5.5 min.", "r²SCAN single point, 4 runs (spin-polarised): from 64 s (55 atoms, 18 k-points) to 5.9 min (55 atoms, 144 k-points) on 16 vCPUs (AMD EPYC), summing to 10 min.", "r²SCAN single point (7 atoms, 144 k-points, spin-polarised): 15 s on 4 vCPUs (AMD EPYC).", "Together these used 4.3 vCPU-hours.", "Its runs, timed or not, include those on the perfect crystal, but not any shared ones behind its element's energy."]}}